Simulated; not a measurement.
{"formula": "Li2MgUS4", "space_group": "P2/m", "property": "relaxed structure and formation energy", "method": {"name": "r²SCAN", "program": "dft", "known_error": "On compounds of Pa to Cm in our tests, with or without rVV10, it missed over 50 measured formation enthalpies by 0.07 to 0.08 eV per atom and 147 volumes by 2.2% on average. Its competing phases and elements may have used any of our builds. Put on one zero, their energies agreed within 0.13 meV per atom in nine of ten, but about one magnetic run in fifty ended in another state."}, "notes": ["A learned potential took the relaxation's first steps, and DFT finished it. No distortion of lower symmetry was looked for, except any that an order of spins or orbitals brings, so the crystal may be unstable against one.", "The hull is built from a list of measured and predicted phases of these elements, in the same method. Most of those were relaxed by a learned potential and then loosely by DFT, which in a few left the potential's cell as it was.", "In our tests the cohesive energies of Th to Cm missed by up to 1 eV per atom.", "A label such as Li1 counts that element's sites, in the structure's order.", "The formation energy is relative to bcc Li, hcp Mg, α-U and orthorhombic S₈.", "Our list of phases has no other structure of this formula, so none was compared.", "A partly filled 5f shell has several states in r²SCAN, and a calculation can end in one that is up to 0.1 eV per atom above the lowest, with another gap and another ranking of the magnetic orders.", "The moments on uranium are the spins alone, without the orbital moment, which opposes the spin and is usually as large or larger. The real moments on uranium, and their order, may be quite different, or they may vanish.", "Uranium has no stable isotope, so this crystal is radioactive.", "r²SCAN can choose the wrong magnetic order, or give one to a crystal that really has none."], "caution": "Some of these results are doubtful; see the notes after them.", "structure": {"cell": {"a": 6.503, "b": 3.884, "c": 6.504, "beta": 108.99}, "sites": [["Li", "1a", 0, 0, 0], ["Li", "1e", 0.5, 0.5, 0], ["Mg", "1f", 0, 0.5, 0.5], ["U", "1g", 0.5, 0, 0.5], ["S", "2m", 0.2406, 0, 0.7396], ["S", "2n", 0.2451, 0.5, 0.2481]], "relaxed_in": "r²SCAN", "before_relaxation": {"source": "a calculated one from the Alexandria database", "space_group": "P2/m", "cell": {"a": 6.514, "b": 3.829, "c": 6.53, "beta": 109.18}, "sites": [["Li", "1a", 0, 0, 0], ["Li", "1e", 0.5, 0.5, 0], ["Mg", "1f", 0, 0.5, 0.5], ["U", "1g", 0.5, 0, 0.5], ["S", "2m", 0.2423, 0, 0.7403], ["S", "2n", 0.2464, 0.5, 0.2469]]}}, "values": {"formation_energy_eV_per_atom": -1.675, "energy_above_hull_meV_per_atom": 15, "cohesive_energy_eV_per_atom": 4.44, "band_gap_eV": 0.38, "gap_is_direct": false, "least_direct_gap_eV": 0.58, "density_g_per_cm3": 4.32, "volume_Å3_per_atom": 19.42, "magnetic_order": "ferromagnetic", "kind_of_order_is_decided_in_this_method": false, "net_moment_μB_per_formula_unit": 2.0, "dimensions_of_bonding": 3, "is_polar": false, "nearest_neighbours_Å": {"Mg–S": 2.63, "U–S": 2.64, "Li–S": 2.65}, "neighbours": {"Li1": "6 S (2 at 2.65 and 4 at 2.69 Å) [LiS₆ octahedron]", "Li2": "6 S (2 at 2.66 and 4 at 2.76 Å) [LiS₆ octahedron]", "Mg": "6 S (2 at 2.63 and 4 at 2.66 Å) [MgS₆ octahedron, angles 86 to 94°]", "U": "6 S (2 at 2.64 and 4 at 2.73 Å) [US₆ octahedron]", "S1": "1 U at 2.64 Å, 3 Li (1 at 2.65 and 2 at 2.76 Å) and 2 Mg at 2.66 Å", "S2": "1 Mg at 2.63 Å, 3 Li (1 at 2.66 and 2 at 2.69 Å) and 2 U at 2.73 Å"}, "shortest_distances_of_other_pairs_Å": {"Li–Mg": 3.78, "Li–U": 3.78, "Li–Li": 3.79, "Mg–U": 3.79, "Mg–Mg": 3.88, "U–U": 3.88}, "lowest_mixture_of_other_formulas": [{"formula": "Li2US3", "space_group": "C2/m", "share_of_atoms": 0.75, "formation_energy_eV_per_atom": -1.695, "structure_is_from": "the Materials Project"}, {"formula": "MgS", "space_group": "Fm-3m", "share_of_atoms": 0.25, "formation_energy_eV_per_atom": -1.677, "structure_is_from": "the Materials Project"}], "energy_above_that_mixture_meV_per_atom": 15}, "notes_on_the_results": {"notes": ["Through its 6 S, Li1 shares edges with 6 Li, 4 Mg and 2 U, and corners with 6 U. Through its 6 S, Li2 shares edges with 6 Li, 2 Mg and 4 U, and corners with 6 Mg. Through its 6 S, Mg shares edges with 6 Li, 2 Mg and 4 U, and corners with 6 Li. Through its 6 S, U shares edges with 6 Li, 4 Mg and 2 U, and corners with 6 Li.", "The magnetic order is undecided, since the lowest states are too close to rank with confidence.", "The gap depends on the order: in r²SCAN and on the same k-points, another state, with opposed spins and no net moment, has a gap that is 0.15 eV wider.", "The magnetic order is in doubt, since the runs that ranked the orders may have filled the orbitals differently.", "The band gap is indirect, from the zone-boundary point k = (0, 0, 0.5) to the zone-boundary point k = (0, 0.5, 0.5). Both edges of the gap belong to the majority spin. The least direct gap within one spin lies at the zone-boundary point k = (0.5, 0, −0.5). r²SCAN puts the filled 5f levels of uranium too high and the empty ones too low, so the real gap may be much wider than r²SCAN's. Here k is in the reciprocal axes of the conventional cell.", "Its bands and formation energy have no values with spin–orbit coupling, since the further runs for that didn't find the crystal's gap again, even without the coupling. Those runs have no gap, with the coupling or without it."]}, "run_times": {"relaxation_and_ground_state": ["The learned potential PET-OMat, first guess at the structure, which DFT may not use (8 atoms): 10 s on 4 vCPUs (Intel Xeon).", "r²SCAN single point, 13 runs: from 6 s (8 atoms, 54 k-points, spin-polarised) to 12 s (16 atoms, 48 k-points, spin-polarised, light settings) on 4 vCPUs, summing to 2.0 min.", "r²SCAN single point, 4 runs (spin-polarised): from 7 s (8 atoms, 240 k-points) to 24 s (8 atoms, 256 k-points) on 16 vCPUs, summing to 70 s.", "r²SCAN relaxation, 3 runs (spin-polarised): from 60 s (8 atoms, 250 k-points, 8 steps) to 69 s (16 atoms, 60 k-points, 4 steps) on 16 vCPUs, summing to 3.3 min.", "r²SCAN single point, 2 runs (16 atoms, 120 k-points, spin-polarised): 47 s to 1.9 min each on 16 vCPUs.", "r²SCAN single point with band energies, 3 runs (8 atoms, 240 k-points, spin-polarised): from 11 s (bands at 11 k-points) to 29 s (bands at 48 k-points) on 16 vCPUs, summing to 57 s.", "r²SCAN single point with band energies (8 atoms, 80 k-points, bands at 17 k-points, spin-polarised): 21 s on 4 vCPUs (Intel Xeon).", "r²SCAN+SOC single point with band energies (8 atoms, 80 k-points, bands at 17 k-points): 20 s on 16 vCPUs (Intel Xeon).", "Together these used 2.4 vCPU-hours."]}}